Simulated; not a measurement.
{"formula": "K3Na4Si3(BF4)F18", "space_group": "Imm2", "property": "elastic stiffness", "method": {"name": "r²SCAN, from the stresses under small strains with the atoms relaxed, at 0 K", "program": "dft", "known_error": "In our tests of r²SCAN on semiconductors and insulators without moments, the bulk modulus was typically 6% from the measured one (167 crystals), and the shear modulus 4%, mostly too high (57)."}, "notes": ["The remaining notes are on the crystal's structure and ground state.", "The gap of a halide in r²SCAN is typically 25 to 35% too narrow, by our tests."], "caution": "Some of these results are doubtful; see the notes after them.", "structure": {"cell": {"a": 5.515, "b": 17.056, "c": 9.086}, "sites": [["K", "2a", 0, 0, 0], ["K", "4d", 0, 0.3739, 0.161], ["Na", "4d", 0, 0.1423, 0.3403], ["Na", "4d", 0, 0.33, 0.5934], ["Si", "2b", 0, 0.5, 0.7377], ["Si", "4d", 0, 0.2133, 0.9262], ["B", "2a", 0, 0, 0.6304], ["F", "2b", 0, 0.5, 0.5505], ["F", "2b", 0, 0.5, 0.9209], ["F", "4c", 0.2077, 0, 0.7201], ["F", "4d", 0, 0.0678, 0.5442], ["F", "4d", 0, 0.2026, 0.1137], ["F", "4d", 0, 0.2252, 0.743], ["F", "8e", 0.2164, 0.4289, 0.7318], ["F", "8e", 0.2181, 0.2827, 0.9456], ["F", "8e", 0.2181, 0.1436, 0.9137]], "relaxed_in": "r²SCAN", "starting_structure": "a measured one from the Crystallography Open Database"}, "values": {"bulk_modulus_GPa": null, "shear_modulus_GPa": null, "young_modulus_GPa": null, "poisson_ratio": null, "elastically_stable": null, "elastic_constants_GPa": null, "density_g_per_cm3": 2.81}, "ground_state": {"method": "r²SCAN", "program": "dft", "energy_above_hull_meV_per_atom": 0, "magnetic_order": "none"}, "notes_on_the_results": {"notes": ["A strain of about 1% moves atoms by up to 0.30 Å, too far for the stresses to be taken as linear in it, so there are no reliable elastic constants. The crystal is very soft along that motion, or unstable. Atoms of the site F8, counting that element's sites in the structure's order, move furthest, one of them roughly along [21−1], under the strain ε₃ = −1%, ε₆ = +1.5% (x along a and y in the plane of a and b).", "A linear fit to the stresses all the same gives, in GPa, C₁₁ = 58.0, C₁₂ = 25.4, C₁₃ = 24.8, C₂₂ = 58.8, C₂₃ = 23.8, C₃₃ = 40.0, C₄₄ = 16.5, C₅₅ = 16.8, C₆₆ = 4.5 (atoms relaxed under strains of about 1%, x along a and y in the plane of a and b). Hill's mean of those gives a bulk modulus of 33.2 GPa and a shear modulus of 11.5 GPa. These numbers may be far off, and don't count as results."]}, "run_times": {"this_property": ["r²SCAN relaxation in a fixed cell for the elastic constants, 6 runs (33 atoms, 48 k-points): from 33 s (5 steps) to 70 s (7 steps) on 16 vCPUs, summing to 5.2 min."]}}